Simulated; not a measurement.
{"title": "The residual resistivity of TiSi2 (C54) with Cr on sites of Ti, 2.9 for each 100 of all its sites, which is 9% of its Ti sites", "composition, at.%": {"Ti": 30.5, "Si": 66.7, "Cr": 2.9}, "the perfect crystal": "TiSi2 (C54), Fddd (70)", "series": ["The residual resistivity of TiSi2 (C54) with Cr on sites of Ti", "The residual resistivity of TiSi2 (C54) with defects, about 3 for each 100 of all the crystal's sites", "The residual resistivity of silicides with Cr on sites of the other element, about 3 for each 100 of all the crystal's sites"], "method": "The Kubo–Greenwood formula, summed by our own script on the levels and velocities of plane-wave PAW DFT in VASP 6.6.1, in r²SCAN, PBEsol and LDA, all on structures that PBEsol relaxed at 400 eV on 2×2×2 k-points. Each method has one self-consistent run on each cell, on 8 other inequivalent k-points, at 400 eV, with a Gaussian smearing of 0.1 eV and the PBE PAW datasets Si, Ti_pv and Cr_pv. These cells have no spin, since PBEsol, begun with parallel moments, had kept none over 0.15 μB by the end of its relaxation, though its iterations can lose weak ones. A periodic cell conducts perfectly by itself, so each one's conductivity, as a mean over directions, was summed with an added scattering rate η of 0.1 to 0.5 eV (a Lorentzian's half width), and fitted to 1/(ρ + aη) + cη. The result is the cells' mean ρ, and the extrapolation is our own. The atoms are at rest, so it leaves out phonons, as well as grain boundaries, surfaces, spin–orbit coupling and localisation beyond the cell.", "structures found by": "Three supercells of different shapes each had 70 Ti and 140 Si sites. In each, 6 random Ti atoms were replaced by Cr. Each cell was shaken and relaxed on the learned potential PET-MAD, and PBEsol then relaxed its atoms and its cell. The disorder is frozen in, and wasn't annealed. We didn't calculate whether the crystal would hold so much, or would hold it in this form, so a real film may instead have other defects, clusters or a second phase.", "our tests": "We compared about 680 of our results with about 3 defects for each 100 sites, in PBEsol, with the dilute limit by another method and program, which they needn't match exactly. In hosts with ample carriers, about 530 defects with no spin gave a median of 0.99 times that limit, with four fifths between 0.78 and 1.22 times, and all between 0.3 and 2.5. Another 70 weak scatterers, whose limit is under 5 µΩ·cm, gave 0.8 to 2.3 times, and 34 that were run with spin 0.2 to 1.9. In semimetals and other hosts with few carriers, 46 gave 0.1 to 3.3 times. That leaves out the cases that we call unresolved and ten whose guests lay in another place, and no larger amount was compared. The functionals share these errors, so their spread is no bound on them.", "lab check": "This method narrowly passed its lab check on crystals. r²SCAN (or PBEsol, for three with moments) was off by a factor of 1.32 on average, where our limit for passing is 1.35, against the measured residual resistivities of 21 crystals with 2 to 26% of vacancies or solutes. It gave 0.6 to 1.3 times the measured value, but 3.5 times for one nitride whose perfect crystal is unstable. It put in the right order all ten pairs that differ only in amount, and whose measured values differ by over 20%. None had interstitials or exchanged atoms, and none was of NiAl, TiN, Ru, Mo, Rh or Ir.", "doubts": ["These cells have no spin, though r²SCAN gives their host or guest moments in some of our other runs. So r²SCAN's value may not be for its own lowest state.", "Some of these results are doubtful; see the notes after them."], "results": {"r²SCAN": {"the residual resistivity, in µΩ·cm": 28.2, "the same from each cell alone, µΩ·cm": [28.1, 29.6, 26.9], "the same from η of 0.2 to 0.6 eV, µΩ·cm": 33.6, "the same for the perfect crystal, which should give zero, µΩ·cm": 1.1, "states at the Fermi level, per eV and atom": 0.29, "the perfect crystal's states there": 0.36}, "PBEsol": {"the residual resistivity, in µΩ·cm": 28.3, "the same from each cell alone, µΩ·cm": [28.1, 29.9, 27.0], "the same from η of 0.2 to 0.6 eV, µΩ·cm": 34.4, "the same for the perfect crystal, which should give zero, µΩ·cm": 1.4, "states at the Fermi level, per eV and atom": 0.32, "the perfect crystal's states there": 0.39}, "LDA": {"the residual resistivity, in µΩ·cm": 28.5, "the same from each cell alone, µΩ·cm": [28.4, 30.0, 27.2], "the same from η of 0.2 to 0.6 eV, µΩ·cm": 34.7, "the same for the perfect crystal, which should give zero, µΩ·cm": 1.4, "states at the Fermi level, per eV and atom": 0.32, "the perfect crystal's states there": 0.4}}, "the methods' range, as % of their mean": 1, "the resistivity over the number of defects for each 100 of all the sites, µΩ·cm": {"r²SCAN": 9.9, "PBEsol": 9.9, "LDA": 10}, "each element's rough share of the states at the Fermi level within the atoms' spheres, in r²SCAN, %": {"Ti": 72, "Si": 16, "Cr": 12}, "the relaxed cells, in PBEsol": {"density, g/cm³": 4.25, "the perfect crystal's density, g/cm³": 4.18, "swelling over the perfect crystal with as many sites, % by volume (unsure by 0.5 points or more)": -1.3, "the largest principal strain of any cell against the perfect crystal, at equal volumes, % (unsure by up to 2 points)": 0.2, "rms move of the atoms from their sites, Å": 0.03, "shortest and typical distance from an atom of the first element to the nearest of the second, Å": {"Cr–Cr": [3.18, 4.41], "Cr–Ti": [3.13, 3.16], "Cr–Si": [2.46, 2.47], "Ti–Ti": [3.11, 3.15], "Ti–Si": [2.5, 2.52], "Si–Si": [2.46, 2.5]}}, "the first cell": {"vectors, Å": [[-4.735, -12.204, 4.237], [4.737, 4.072, 12.723], [-11.836, 8.137, 4.241]], "atoms, Å": [["Si", -15.36, -3.37, 10.54], ["Si", -3.54, -8.85, 6.36], ["Si", -14.2, -2.74, 12.71], ["Si", -2.35, -5.41, 8.53], ["Si", -3.58, -3.35, 6.37], ["Si", -3.58, -0.72, 6.34], ["Si", -2.37, -2.76, 8.47], ["Si", -2.36, 2.73, 8.48], ["Si", -1.19, 0.7, 6.35], ["Si", -1.18, 3.36, 6.36], ["Si", -0.01, 1.33, 8.48], ["Si", -4.73, -5.4, 12.72], ["Si", -3.52, -7.43, 10.58], ["Si", -3.53, -4.78, 10.62], ["Si", -2.33, -6.8, 12.66], ["Si", -2.38, -1.33, 12.71], ["Si", -1.19, -3.41, 10.6], ["Si", -1.19, -0.7, 10.59], ["Si", 0.0, -2.75, 12.72], ["Si", 0.03, 2.73, 12.77], ["Si", 1.19, 0.7, 10.6], ["Si", 1.19, 3.37, 10.6], ["Si", 2.35, 1.34, 12.77], ["Si", -2.35, -5.39, 16.95], ["Si", -1.16, -7.42, 14.82], ["Si", -1.17, -4.75, 14.83], ["Si", -4.7, -10.87, 4.21], ["Si", -4.74, -5.38, 4.24], ["Si", 1.19, -3.35, 14.83], ["Si", 1.18, -0.66, 14.85], ["Si", -2.37, -6.81, 4.25], ["Si", -2.4, -1.33, 4.19], ["Si", -1.22, -3.37, 2.14], ["Si", -1.2, -0.71, 2.1], ["Si", -11.86, 5.4, 8.49], ["Si", -4.73, -9.48, 8.46], ["Si", -5.93, 0.66, 6.37], ["Si", -5.92, 3.37, 6.36], ["Si", -4.76, 1.32, 8.49], ["Si", -9.47, -5.4, 12.71], ["Si", -3.55, 4.77, 6.36], ["Si", -8.28, -4.78, 10.59], ["Si", -2.36, 5.4, 8.47], ["Si", -7.14, -1.32, 12.7], ["Si", -5.92, -3.37, 10.59], ["Si", -5.93, -0.7, 10.59], ["Si", -4.74, -2.73, 12.72], ["Si", -4.73, 2.74, 12.74], ["Si", -3.55, 0.7, 10.6], ["Si", -3.55, 3.37, 10.61], ["Si", -2.37, 1.33, 12.73], ["Si", -2.36, 6.8, 12.72], ["Si", -1.17, 4.77, 10.6], ["Si", -5.91, -4.76, 14.84], ["Si", 0.02, 5.4, 12.71], ["Si", -4.74, -1.32, 16.94], ["Si", -3.56, -3.35, 14.84], ["Si", -3.55, -0.69, 14.84], ["Si", -2.37, -2.72, 16.95], ["Si", -7.08, -1.33, 4.29], ["Si", -1.16, 0.72, 14.84], ["Si", -1.16, 3.36, 14.86], ["Si", -4.74, -2.74, 4.24], ["Si", -4.73, 2.75, 4.24], ["Si", -3.54, 0.65, 2.1], ["Si", -8.27, -8.84, 6.35], ["Si", -2.37, 1.33, 4.23], ["Si", -7.09, -5.4, 8.49], ["Si", -5.91, -7.43, 6.35], ["Si", -5.92, -4.72, 6.36], ["Si", -4.72, -6.82, 8.48], ["Si", -4.77, -1.34, 8.43], ["Si", -8.3, 4.78, 6.37], ["Si", -13.04, -4.76, 10.55], ["Si", -7.1, 5.4, 8.48], ["Si", -11.82, -1.3, 12.73], ["Si", -10.64, -3.35, 10.58], ["Si", -10.63, -0.69, 10.65], ["Si", -9.47, -2.69, 12.72], ["Si", -9.48, 2.69, 12.73], ["Si", -8.32, 0.71, 10.66], ["Si", -8.3, 3.36, 10.6], ["Si", -7.13, 1.32, 12.75], ["Si", -7.1, 6.8, 12.73], ["Si", -5.92, 4.76, 10.61], ["Si", -5.92, 7.44, 10.6], ["Si", -4.73, 5.39, 12.73], ["Si", -9.46, -1.34, 16.96], ["Si", -8.29, -3.35, 14.84], ["Si", -8.31, -0.7, 14.79], ["Si", -7.09, -2.74, 16.95], ["Si", -7.07, 2.74, 17.02], ["Si", -5.93, 0.71, 14.85], ["Si", -5.91, 3.38, 14.86], ["Si", -4.75, 1.34, 17.02], ["Si", -9.47, 2.75, 4.25], ["Si", -3.54, 4.78, 14.84], ["Si", -3.54, 7.44, 14.84], ["Si", -7.1, 1.34, 4.24], ["Si", -11.84, -5.36, 8.47], ["Si", -10.65, -7.43, 6.35], ["Si", -10.65, -4.72, 6.35], ["Si", -9.47, -6.79, 8.48], ["Si", -9.49, -1.33, 8.43], ["Si", -8.28, -3.35, 6.36], ["Si", -8.28, -0.72, 6.37], ["Si", -7.08, -2.74, 8.42], ["Si", -7.11, 2.74, 8.49], ["Si", -13.02, 0.71, 10.61], ["Si", -1.19, -4.76, 6.37], ["Si", -11.84, 1.33, 12.75], ["Si", 0.0, -1.34, 8.47], ["Si", -10.66, 4.78, 10.6], ["Si", -10.67, 7.44, 10.59], ["Si", -9.47, 5.4, 12.72], ["Si", 2.39, 2.74, 8.5], ["Si", -8.28, 8.84, 10.6], ["Si", -13.01, -0.65, 14.85], ["Si", -7.1, 9.46, 12.74], ["Si", -0.02, -5.4, 12.67], ["Si", -10.64, 0.71, 14.82], ["Si", -10.66, 3.35, 14.84], ["Si", -9.46, 1.33, 16.96], ["Si", -9.47, 6.81, 16.96], ["Si", -8.29, 4.78, 14.85], ["Si", -8.29, 7.44, 14.85], ["Si", -7.09, 5.4, 16.97], ["Si", -7.08, 10.89, 16.98], ["Si", -5.91, 8.85, 14.85], ["Si", -10.62, -0.7, 19.13], ["Si", -9.47, 5.45, 4.24], ["Si", -14.19, -1.38, 8.48], ["Si", -8.28, 0.71, 19.11], ["Si", -13.0, -0.72, 6.37], ["Si", -11.83, -2.74, 8.45], ["Si", -11.85, 2.74, 8.49], ["Si", -10.66, 0.66, 6.37], ["Si", -10.67, 3.36, 6.37], ["Si", -9.49, 1.33, 8.51], ["Si", -9.47, 6.81, 8.47], ["Ti", -2.35, -8.15, 8.48], ["Ti", -1.18, 2.03, 10.62], ["Ti", -2.39, -0.02, 8.46], ["Ti", -3.52, -6.1, 14.82], ["Ti", 0.03, 4.08, 8.47], ["Ti", -1.18, -2.02, 14.83], ["Ti", -2.36, -4.06, 12.73], ["Ti", 0.0, -0.01, 12.71], ["Ti", -5.9, -10.19, 6.33], ["Ti", 2.39, 4.07, 12.71], ["Ti", -3.54, -6.1, 6.37], ["Ti", -4.72, -8.14, 4.23], ["Ti", -1.21, -2.03, 6.35], ["Ti", -2.4, -4.06, 4.26], ["Ti", 1.2, 2.05, 6.36], ["Ti", -0.01, -0.01, 4.21], ["Ti", -3.55, 6.11, 10.6], ["Ti", -4.74, 4.07, 8.48], ["Ti", -5.94, -2.01, 14.82], ["Ti", -7.11, -4.06, 12.72], ["Ti", -3.54, 2.04, 14.88], ["Ti", -4.76, 0.0, 12.72], ["Ti", -1.17, 6.1, 14.84], ["Ti", -2.35, 4.06, 12.73], ["Ti", -8.29, -6.08, 6.35], ["Ti", -4.73, -4.06, 16.96], ["Ti", -7.1, -4.04, 4.23], ["Ti", -3.56, 2.02, 6.36], ["Ti", -4.74, 0.02, 4.24], ["Ti", -5.9, -6.11, 10.59], ["Ti", -7.09, -8.13, 8.47], ["Ti", -3.56, -2.05, 10.58], ["Ti", -4.73, -4.09, 8.49], ["Ti", -10.65, -2.02, 14.85], ["Ti", -11.84, -4.04, 12.7], ["Ti", -8.29, 2.04, 14.87], ["Ti", -5.91, 6.11, 14.85], ["Ti", -7.11, 4.05, 12.73], ["Ti", -8.27, -2.02, 19.08], ["Ti", -4.73, 8.14, 12.72], ["Ti", -7.12, 0.0, 16.95], ["Ti", -8.3, 2.02, 6.37], ["Ti", -4.72, 4.07, 16.98], ["Ti", -5.93, 6.12, 6.35], ["Ti", -7.1, 4.09, 4.24], ["Ti", -8.29, -2.04, 10.56], ["Ti", -9.47, -4.05, 8.47], ["Ti", -5.94, 2.02, 10.62], ["Ti", -7.13, -0.01, 8.49], ["Ti", 1.17, -2.05, 10.6], ["Ti", -11.84, 4.06, 12.72], ["Ti", -8.27, 10.19, 14.87], ["Ti", -9.47, 8.14, 12.72], ["Ti", -10.63, 2.05, 19.06], ["Ti", -11.81, -0.01, 16.96], ["Ti", -13.03, 2.03, 6.37], ["Ti", -9.46, 4.05, 16.97], ["Ti", -10.67, 6.09, 6.37], ["Ti", -7.11, 8.16, 16.98], ["Ti", -13.0, -2.01, 10.6], ["Ti", -10.67, 2.05, 10.62], ["Ti", -11.83, -0.01, 8.51], ["Ti", -8.29, 6.11, 10.6], ["Ti", -9.48, 4.07, 8.48], ["Cr", -1.15, -6.12, 10.58], ["Cr", -3.56, -2.03, 2.13], ["Cr", -5.93, -2.03, 6.35], ["Cr", -9.5, 0.02, 12.74], ["Cr", -10.65, -2.05, 6.38], ["Cr", -14.17, -4.04, 8.46]]}, "notes_on_the_results": {"doubts": ["In PBEsol and LDA a higher range of η moves the value by over 20%."]}, "run_times": ["relaxations with the learned potential PET-MAD, and not DFT, 4 runs (210 atoms): 25 to 32 s each on 4 vCPUs (AMD EPYC, Intel Xeon).", "PBEsol test for moments, in VASP, 3 runs (210 atoms): 1,369 to 2,590 s each on 32 vCPUs (AMD EPYC, Intel Xeon).", "PBEsol relaxation, in VASP, 4 runs (210 atoms): 601 to 2,370 s each on 32 vCPUs (AMD EPYC, Intel Xeon).", "r²SCAN single point with optical matrix elements, in VASP, 6 runs (210 atoms): 2,737 to 8,688 s each on 32 vCPUs (AMD EPYC, Intel Xeon).", "PBEsol single point with optical matrix elements, in VASP, 6 runs (210 atoms): 1,251 to 3,874 s each on 32 vCPUs (AMD EPYC, Intel Xeon).", "LDA single point with optical matrix elements, in VASP, 6 runs (210 atoms): 875 to 3,036 s each on 32 vCPUs (AMD EPYC, Intel Xeon)."]}